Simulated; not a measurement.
{"formula": "Ag3HfF7", "space_group": "Cm", "property": "lattice thermal conductivity", "of": {"temperature_K": 300}, "method": {"name": "the phonons' Boltzmann equation by relaxation times, with three-phonon and isotope scattering, and wave-like tunnelling between branches, on forces from r²SCAN", "program": "The DFT code and phono3py 4.13, with our own scripts for the force constants", "known_error": "In our tests near 300 K, some in PBEsol, crystals that were too anharmonic for this method or had imaginary modes came out at 0.3 to 4 times the measured value."}, "notes": ["The crystal is taken as perfectly ordered, and any mixing of its elements on one kind of site, as in a solid solution, would usually lower the conductivity, and greatly if their masses differ widely.", "An element's sites are numbered in the order in which the structure lists them.", "Wavevectors q are in the reciprocal axes of the conventional cell.", "The values leave out spin–orbit coupling.", "The remaining notes are on the crystal's structure and ground state.", "r²SCAN puts Cu's and Ag's filled d levels too high, so such a compound's gap is typically 1 to 2 eV too narrow, and can close."], "caution": "Some of these results are doubtful; see the notes after them.", "values": {"conductivity_W_per_m_K": null}, "structure": {"cell": {"a": 7.723, "b": 7.587, "c": 6.26, "beta": 119.99}, "sites": [["Ag", "2a", 0, 0, 0], ["Ag", "4b", 0.0086, 0.2142, 0.6043], ["Hf", "2a", 0.5547, 0, 0.1056], ["F", "2a", 0.3402, 0, 0.2049], ["F", "2a", 0.6288, 0, 0.8291], ["F", "2a", 0.8664, 0, 0.2779], ["F", "4b", 0.1432, 0.2883, 0.3343], ["F", "4b", 0.364, 0.1878, 0.8619]], "relaxed_in": "r²SCAN", "starting_structure": "a calculated one from the Alexandria database"}, "ground_state": {"method": "r²SCAN", "program": "dft", "energy_above_hull_meV_per_atom": 14, "magnetic_order": "none"}, "notes_on_the_results": {"notes": ["The conductivity isn't settled, since the fitted force constants give imaginary phonons, among them one of 9i cm⁻¹ at q = (0, 0, 1/4) (in the Brillouin zone of Cm), moving the atoms mostly along b, with 53% of its kinetic energy on Ag (41% on Ag2 and 12% on Ag1), 28% on F (12% on F4) and 19% on Hf, so the crystal may be unstable at 0 K in this method, though the error from the fit or the k-points can be as large in a soft mode.", "With the imaginary modes simply left out, phono3py gives 0.62 W/(m K) at 300 K, as a mean over directions, with principal values from 0.51 to 0.77. That is by relaxation times and tunnelling, and without four-phonon scattering. It may be far off, and counts as no value. In our test in DFT, five real crystals with modes of up to 110i cm⁻¹ came out at 0.3 to 1.9 times their measured conductivities.", "Its harmonic spectrum, by frozen waves, leaves it unsettled whether any mode is imaginary. The lowest came out at 10i cm⁻¹ at q = (0, 0, 1/4)."]}, "run_times": {"this_property": ["Drawing of randomly displaced supercells: 2 s on 4 vCPUs (AMD EPYC).", "r²SCAN single point, 136 runs: from 9 s (33 atoms, 4 k-points) to 32 s (55 atoms, 6 k-points) on 4 vCPUs (AMD EPYC), summing to 45 min.", "r²SCAN single point, 10 runs: from 11 s (55 atoms, 2×2×2 k-mesh) to 16 s (44 atoms, 12 k-points) on 16 vCPUs (AMD EPYC), summing to 2.3 min.", "r²SCAN DFPT permittivity and Born charges with their ground state (11 atoms, 100 k-points, further k-points of its own for the field's response): 28 s on 16 vCPUs (AMD EPYC).", "phono3py, harmonic phonons, after a fit of force constants to given forces (11 atoms, 882 q-points): 2.9 min on 16 vCPUs (AMD EPYC).", "phono3py, phonon Boltzmann transport by relaxation times with three-phonon scattering, after a fit of force constants to given forces (11 atoms, 882 q-points): 5.6 min on 16 vCPUs (AMD EPYC).", "Together these used 6.0 vCPU-hours."]}}